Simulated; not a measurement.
{"formula": "In7Bi", "space_group": "I4/mmm", "property": "relaxed structure and formation energy", "method": {"name": "r²SCAN", "program": "dft", "known_error": "On alloys and other crystals with few anions or none in our tests, it missed measured formation enthalpies by 0.05 eV per atom and volumes by 1.5% on average. Its competing phases and elements may have used any of our builds. Put on one zero, their energies agreed within 0.13 meV per atom in nine of ten, but about one magnetic run in fifty ended in another state."}, "notes": ["DFT took every step of the relaxation. No distortion of lower symmetry was looked for, except any that an order of spins or orbitals brings, so the crystal may be unstable against one.", "The hull is built from a list of measured and predicted phases of these elements, in the same method. Most of those were relaxed by a learned potential and then loosely by DFT, which in a few left the potential's cell as it was.", "Without spin–orbit coupling, which lowers free atoms of Tl, Pb, Bi and Po, the cohesive energy is too high.", "The states at the Fermi level are averaged over about 0.1 eV.", "A label such as In1 counts that element's sites, in the structure's order.", "Our list of phases has no other structure of this formula, so none was compared."], "caution": "Some of these results are doubtful; see the notes after them.", "values": {"formation_energy_eV_per_atom": 0.028, "energy_above_hull_meV_per_atom": 65, "cohesive_energy_eV_per_atom": 2.36, "band_gap_eV": 0.0, "states_at_fermi_level_per_eV_per_atom": 0.42, "unenhanced_sommerfeld_coefficient_mJ_per_K2_per_mol_of_atoms": 0.99, "density_g_per_cm3": 7.69, "volume_Å3_per_atom": 27.35, "magnetic_order": "none", "formation_energy_with_spin_orbit_eV_per_atom": 0.027, "band_gap_with_spin_orbit_eV": 0.0, "states_at_fermi_level_with_spin_orbit_per_eV_per_atom": 0.43, "dimensions_of_bonding": 3, "is_polar": false, "nearest_neighbours_Å": {"In–Bi": 3.21, "In–In": 3.21}, "neighbours": {"In1": "4 Bi at 3.21 Å and 8 In at 3.53 Å [cuboctahedron]", "In2": "12 In (4 at 3.21, 4 at 3.44 and 4 at 3.46 Å) [cuboctahedron]", "In3": "10 In at 3.21 to 3.53 Å and 2 Bi at 3.53 Å [cuboctahedron]", "Bi": "12 In (4 at 3.21 and 8 at 3.53 Å) [cuboctahedron]"}, "lowest_mixture_of_other_formulas": [{"formula": "In", "space_group": "Cmce", "share_of_atoms": 0.75, "formation_energy_eV_per_atom": -0.019, "lies_below_the_elements_reference": true, "structure_is_by_analogy": true}, {"formula": "InBi", "space_group": "F-43m", "share_of_atoms": 0.25, "formation_energy_eV_per_atom": -0.087, "structure_is_from": "the Materials Project"}], "energy_above_that_mixture_meV_per_atom": 65, "lower_form_from_a_second_start": {"space_group": "I4/mmm", "cell": {"a": 4.976, "c": 17.642}, "sites": [["In", "2a", 0, 0, 0], ["In", "4e", 0, 0, 0.2468], ["In", "8g", 0, 0.5, 0.1281], ["Bi", "2b", 0, 0, 0.5]]}}, "structure": {"cell": {"a": 4.54, "c": 21.232}, "sites": [["In", "2a", 0, 0, 0], ["In", "4e", 0, 0, 0.2495], ["In", "8g", 0, 0.5, 0.1276], ["Bi", "2b", 0, 0, 0.5]], "relaxed_in": "r²SCAN", "before_relaxation": {"source": "a calculated one from the Alexandria database", "space_group": "I4/mmm", "cell": {"a": 4.771, "c": 19.765}, "sites": [["In", "2a", 0, 0, 0], ["In", "4e", 0, 0, 0.2498], ["In", "8g", 0, 0.5, 0.1264], ["Bi", "2b", 0, 0, 0.5]]}}, "notes_on_the_results": {"notes": ["The values with spin–orbit coupling rest on a further run, with no atom moved. All the others leave it out. The coupling's change in the states at the Fermi level is only rough, above all near a band's edge, since its tetrahedra aren't corrected for the bands' curvature.", "Started from a learned potential's guess instead, DFT relaxes the crystal into another form, with space group I4/mmm and 27.30 Å³ per atom, which is 9 meV per atom lower, and which the energy above the hull doesn't count.", "Neighbours in that form: In1 has 8 In at 3.36 Å and 4 Bi at 3.52 Å [cuboctahedron]. In2 has 12 In (4 at 3.25, 4 at 3.33 and 4 at 3.52 Å) [cuboctahedron]. In3 has 10 In at 3.25 to 3.52 Å and 2 Bi at 3.36 Å [cuboctahedron]. Bi has 12 In (8 at 3.36 and 4 at 3.52 Å) [cuboctahedron].", "The other values and the later notes are of the crystal, and not of that form.", "The formation energy is relative to tetragonal In and rhombohedral Bi.", "The InBi in the mixture lies 63 meV per atom below a measured form, which is in space group P4/nmm (COD 9008957).", "No moments survive from a start with parallel spins."]}, "run_times": {"relaxation_and_ground_state": ["The learned potential PET-MAD, first guess at the structure, which DFT may not use (8 atoms): 12 s on 4 vCPUs (AMD EPYC).", "r²SCAN single point, 6 runs (8 atoms): from 7 s (147 k-points, light settings) to 12 s (144 k-points, spin-polarised, light settings) on 4 vCPUs (AMD EPYC), summing to 58 s.", "r²SCAN relaxation, 5 runs (8 atoms): from 7 s (243 k-points, 2 steps) to 15 s (512 k-points, 7 steps) on 16 vCPUs (AMD EPYC), summing to 52 s.", "r²SCAN relaxation, 5 runs (8 atoms): from 7 s (64 k-points, 4 steps) to 26 s (64 k-points, 16 steps) on 4 vCPUs (AMD EPYC), summing to 99 s.", "r²SCAN single point with band energies (8 atoms, 243 k-points, bands at 127 k-points): 7 s on 16 vCPUs (AMD EPYC).", "r²SCAN single point with density of states (8 atoms, 147 k-points, 1,176-point k-mesh for the density of states): 18 s on 4 vCPUs (AMD EPYC).", "r²SCAN+SOC single point with density of states (8 atoms, 147 k-points, 1,176-point k-mesh for the density of states): 13 s on 16 vCPUs (AMD EPYC).", "Together these used 32 vCPU-minutes."]}}